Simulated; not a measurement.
{"formula": "CaCeY2N4", "space_group": "P2/m", "property": "electric field gradients and quadrupole couplings", "method": {"name": "r²SCAN", "program": "dft", "known_error": "In our tests on 74 crystals, 83 quadrupole couplings of various elements lay typically 10% from the measured ones, and within 25% four times in five, though small ones can be far off."}, "notes": ["The gradients are for atoms at rest. Vzz is the tensor's principal value of largest size. A coupling is the size of eQVzz/h, for the isotope's tabulated quadrupole moment Q (Stone, IAEA, INDC(NDS)-0833, 2021). A site's number counts its element's sites in the structure's order.", "Spin–orbit coupling is left out, which can move the gradients at and beside Ce. In our tests it moved some heavy elements' by next to nothing, and Bi's in Bi₂Se₃ by over half."], "structure": {"cell": {"a": 5.998, "b": 3.515, "c": 6.031, "beta": 108.41}, "sites": [["Ca", "1a", 0, 0, 0], ["Ce", "1e", 0.5, 0.5, 0], ["Y", "1f", 0, 0.5, 0.5], ["Y", "1g", 0.5, 0, 0.5], ["N", "2m", 0.2533, 0, 0.7438], ["N", "2n", 0.2696, 0.5, 0.254]], "relaxed_in": "r²SCAN", "starting_structure": "a calculated one from the Alexandria database"}, "values": {"sites": {"Ca": {"Vzz_1e21_V_per_m2": -0.89, "asymmetry": 0.74, "isotope": "43Ca", "quadrupole_coupling_size_MHz": 0.876, "highest_NQR_line_MHz": 0.177}, "Ce": {"Vzz_1e21_V_per_m2": -12.2, "asymmetry": 0.03}, "Y1": {"Vzz_1e21_V_per_m2": 1.97, "asymmetry": 0.39}, "Y2": {"Vzz_1e21_V_per_m2": 2.32, "asymmetry": 0.79}, "N1": {"Vzz_1e21_V_per_m2": -0.5, "asymmetry": 0.65, "Vzz_axis": "along its bonds to Ca and Y", "isotope": "14N", "quadrupole_coupling_size_MHz": 0.249, "highest_NQR_line_MHz": 0.227}, "N2": {"Vzz_1e21_V_per_m2": -0.35, "asymmetry": 0.32, "Vzz_axis": "at 22° to its shortest bond (to Ce)", "isotope": "14N", "quadrupole_coupling_size_MHz": 0.171, "highest_NQR_line_MHz": 0.142}}}, "ground_state": {"method": "r²SCAN", "program": "dft", "energy_above_hull_meV_per_atom": 32, "magnetic_order": "none"}, "notes_on_the_results": {"notes": ["By Löwdin's projections, N1's p orbital along the axis of Vzz holds 1.43 electrons, and the two across it 1.39 each on average; N2's p orbital along the axis of Vzz holds 1.39 electrons, and the two across it 1.41 each on average. These counts move charge from anions to cations, so they compare only between sites with like neighbours, and to about 0.03 electron. In our tests an imbalance of under 0.2 electron followed the gradient poorly.", "The remaining notes are on the crystal's structure and ground state.", "At its size, the gap in r²SCAN is typically 20 to 40% too narrow, by our tests, and can be under half the real one."]}, "run_times": {"this_property": ["r²SCAN single point with electric field gradients (8 atoms, 320 k-points): 37 s on 4 vCPUs (Intel Xeon).", "r²SCAN single point (8 atoms, 320 k-points): 37 s on 4 vCPUs (Intel Xeon).", "Together these used 4.9 vCPU-minutes."]}}